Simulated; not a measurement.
{"formula": "Hf5TaFe6", "space_group": "Cmmm", "property": "orbital make-up of the electronic states", "method": {"name": "r²SCAN, with Löwdin's projections of the states", "program": "our DFT code", "known_error": "In our tests on 61 crystals, our DFT code and VASP agreed within 0.05 eV on a centre and 1 point on a share nine times in ten, but another choice of orbitals often changes a share by 10 to 60% of itself, and typically moves a centre by 0.1 eV, or by 0.3 for an early metal's d and 0.7 for a metal's p."}, "notes": ["Our DFT code projects the states on free atoms' orbitals, made orthogonal by Löwdin's method, and our own script averages over energy, so counts and shares are approximate.", "A shell's centre is the mean energy of the middle 80% of its filled states, over all its element's atoms, and its marks are the means around their 10% and 90% points. Its count includes its share of the bonds, so a formally empty shell has one too.", "Energies are from the Fermi level, and states are counted down to −12 eV, or −17 for Hf 5d and Ta 5d. A shell may have gaps between its marks, so its centre is a mean and needn't be a level. Weight in a distant band can pull a mark far out, and the centre too.", "Densities of states are of both spins, and are converged to about 5%, except beside narrow peaks and in dips. Those at the Fermi level are averaged over about 0.1 eV, so beside a steep edge they take in its tail.", "The rest of the states lies in shells that aren't named, such as most elements' outer s, or in no orbital, as between the atoms. Most metals' empty p shells aren't projected on, so their neighbours' counts and shares take in part of that weight.", "These states are calculated without spin–orbit coupling, which would split Hf 5d and Ta 5d.", "The remaining notes are on the crystal's structure and ground state.", "r²SCAN puts the magnetic metals Cr, Fe and Co too low in energy beside many of their compounds, so one that has been made can seem unstable, most of all where that element is among its competing phases.", "r²SCAN can give a metal moments that are too large, or that the real one lacks, and can choose the wrong order."], "structure": {"cell": {"a": 4.439, "b": 13.315, "c": 6.185}, "sites": [["Hf", "2a", 0, 0, 0], ["Hf", "4i", 0, 0.3331, 0], ["Hf", "4j", 0, 0.3338, 0.5], ["Ta", "2d", 0, 0, 0.5], ["Fe", "4l", 0, 0.5, 0.2575], ["Fe", "8n", 0, 0.1631, 0.2537]], "relaxed_in": "r²SCAN", "starting_structure": "a calculated one from the Alexandria database"}, "values": {"filled_shells": {"Hf 5d": {"electrons_per_atom": 3.2, "centre_eV": -2.44, "lower_mark_eV": -4.3, "upper_mark_eV": -0.9}, "Ta 5d": {"electrons_per_atom": 4.0, "centre_eV": -2.62, "lower_mark_eV": -4.2, "upper_mark_eV": -1.1}, "Fe 3d": {"electrons_per_atom": 6.9, "centre_eV": -1.73, "lower_mark_eV": -3.3, "upper_mark_eV": -0.7}}, "states_at_the_fermi_level_per_eV_per_atom": 0.34, "mean_states_per_eV_per_atom_in_ranges_from_the_fermi_level": {"−1.5 to 0 eV": 1.43, "−0.3 to 0 eV": 0.36, "0 to 0.3 eV": 0.41, "0 to 1.5 eV": 0.67}, "shares_at_the_fermi_level_percent": {"Fe 3d": 43, "Hf 5d": 30, "Ta 5d": 7, "the rest": 20}, "states_at_the_fermi_level_per_eV_per_atom_of_its_element": {"Hf 5d": 0.25, "Ta 5d": 0.29, "Fe 3d": 0.3}}, "ground_state": {"method": "r²SCAN", "program": "our DFT code", "energy_above_hull_meV_per_atom": 73, "magnetic_order": "antiferromagnetic"}, "notes_on_the_results": {"notes": ["Within 1.5 eV of the Fermi level the density of states, per eV and atom and averaged over about 0.1 eV, is highest (2.74) at −1.40 eV. It stays above half of that from −2.28 to −0.83 eV, which reaches beyond those 1.5 eV. Within 1.5 eV of the Fermi level it is lowest (0.34) at −0.05 eV."]}, "run_times": {"this_property": ["Our DFT code, r²SCAN single point with density of states (12 atoms, 486 k-points, 2,816-point k-mesh for the density of states, spin-polarised): 6.2 min on 16 vCPUs (AMD EPYC)."]}}